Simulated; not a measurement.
{"formula": "TmSbO4", "space_group": "P2_1/c", "property": "band gap", "method": {"name": "HSE06, without phonons or spin–orbit coupling, but for the values that name the coupling", "program": "our DFT code", "known_error": "In our tests on crystals other than halides to which it gave 4 to 6 eV, HSE06 missed 14 measured band gaps by 0.4 eV on average, nearly always too narrow, and 28 edges of absorption by as much, either way."}, "notes": ["HSE06's band edges were sought on its k-mesh, at points where the ground state's bands lie at or near their edges, and where its own levels pointed to a narrower gap. So a place that symmetry doesn't fix is usually taken from those bands, and is only rough.", "Real 4f levels can lie within the gap, and absorb light below it.", "Coordinates of k are in the reciprocal axes of the conventional cell.", "The remaining notes are on the crystal's structure and ground state.", "Tm is calculated as trivalent, with its 4f electrons held in the core, so their moment and levels are left out. Its PAW file is pslibrary's, regenerated with an added f projector that was set by agreement with VASP.", "Tm's empty 4f level may really lie below the conduction band, and narrow the gap.", "The ground state's values with spin–orbit coupling are our DFT code's without it, plus the changes that VASP finds in r²SCAN, since our DFT code can't add it with our PAW files that hold 4f electrons in the core."], "caution": "Some of these results are doubtful; see the notes after them.", "structure": {"cell": {"a": 7.524, "b": 5.272, "c": 7.415, "beta": 98.38}, "sites": [["Tm", "4e", 0.1447, 0.2254, 0.3862], ["Sb", "4e", 0.3363, 0.7314, 0.1913], ["O", "4e", 0.1109, 0.5243, 0.1752], ["O", "4e", 0.1789, 0.0151, 0.1165], ["O", "4e", 0.3289, 0.6133, 0.9372], ["O", "4e", 0.4308, 0.0954, 0.8096]], "relaxed_in": "r²SCAN", "starting_structure": "a calculated one from the Materials Project"}, "values": {"band_gap_eV": 4.32, "gap_type": "indirect", "valence_top_at": "near k = (0.28, 0, 0.44)", "conduction_bottom_at": "Γ", "least_direct_gap_eV": 4.45, "least_direct_gap_at": "Γ", "band_gap_with_spin_orbit_eV": 4.32, "least_direct_gap_with_spin_orbit_eV": 4.45}, "ground_state": {"method": "r²SCAN", "program": "our DFT code", "energy_above_hull_meV_per_atom": 0, "band_gap_eV": 3.29, "band_gap_with_spin_orbit_eV": 3.29, "magnetic_order_without_4f_moments": "none"}, "notes_on_the_results": {"notes": ["Spin–orbit coupling doesn't change the gap in VASP's r²SCAN on this structure, and so is taken not to change HSE06's. That is only an estimate. The least direct gap with it is estimated in the same way. The coupling can't be added in our DFT code, since our PAW files with 4f electrons in the core are only scalar-relativistic."]}, "run_times": {"this_property": ["Our DFT code, HSE06 single point with band energies (24 atoms, 16 k-points, bands at 1 k-point): 36 s on 16 vCPUs (AMD EPYC)."]}}